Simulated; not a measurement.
{"formula": "RbCr2HfO8", "space_group": "C2/m", "property": "magnetic ground state among collinear orders", "method": {"name": "r²SCAN+U (U = 1 eV on Cr)", "program": "dft", "known_error": "On oxides and halides with a U in our tests, it told rightly whether a magnet has a net moment or is an antiferromagnet in 158 of 184, missed measured ordered moments by 0.3 μB on average, and gave an order to 10 of 11 that really have none. Its competing phases and elements may have used any of our builds. Put on one zero, their energies agreed within 0.13 meV per atom in nine of ten, but about one magnetic run in fifty ended in another state."}, "notes": ["The moments are spins alone, and a site's is that within a sphere whose radius is about 0.4 of its atom's shortest bond.", "A label such as O1 counts that element's sites, in the structure's order.", "The values with spin–orbit coupling rest on a further run, with no atom moved and the spins started along c. All the others leave it out.", "The polarisation is averaged over about 0.1 eV."], "caution": "Some of these results are doubtful; see the notes after them.", "values": {"magnetic_order": "ferromagnetic", "kind_of_order_is_decided_in_this_method": false, "net_moment_μB_per_formula_unit": 1.0, "magnetisation_T": 0.055, "site_moments_μB": {"Cr": 0.44, "O1": -0.04, "O2": -0.04}, "spin_polarisation_at_fermi_level_percent": 100, "whole_band_gap_of_the_insulating_spin_eV": 3.08, "with_spin_orbit": {"sizes_of_spin_moments_μB": {"Cr": 0.44}, "net_spin_moment_μB_per_formula_unit": 1.0}, "without_it_on_the_same_k_points": {"sizes_of_spin_moments_μB": {"Cr": 0.44}, "net_spin_moment_μB_per_formula_unit": 1.0}, "list_of_orders": [{"order": "parallel spins", "energy_meV_per_magnetic_atom": 0}, {"order": "spins opposed in none of the Cr–Cr pairs at 4.44 Å, none at 4.84 Å and all at 5.10 Å", "energy_meV_per_magnetic_atom": 1.0}, {"order": "spins opposed in half of the Cr–Cr pairs at 4.44 Å, none at 4.84 Å and none at 5.10 Å", "energy_meV_per_magnetic_atom": 12.2}, {"order": "spins opposed in none of the Cr–Cr pairs at 4.44 Å, half at 4.84 Å and none at 5.10 Å", "energy_meV_per_magnetic_atom": 19.1}, {"order": "spins opposed in all of the Cr–Cr pairs at 4.44 Å, half at 4.84 Å and none at 5.10 Å", "energy_meV_per_magnetic_atom": 19.9}]}, "structure": {"cell": {"a": 9.253, "b": 5.638, "c": 8.086, "beta": 93.91}, "sites": [["Rb", "2a", 0, 0, 0], ["Cr", "4i", 0.3631, 0, 0.7154], ["Hf", "2c", 0, 0, 0.5], ["O", "4i", 0.2129, 0, 0.587], ["O", "4i", 0.3215, 0, 0.904], ["O", "8j", 0.0409, 0.2539, 0.3241]], "relaxed_in": "r²SCAN+U (U = 1 eV on Cr)", "starting_structure": "a calculated one from the Alexandria database"}, "ground_state": {"method": "r²SCAN+U", "program": "dft", "energy_above_hull_meV_per_atom": 67}, "notes_on_the_results": {"notes": ["By their coarse meshes of k-points, the list's energies can be several meV off.", "The magnetic order is undecided, since the lowest states are too close to rank with confidence. The values are for one of them.", "This is the lowest state found from 19 collinear starts. The list's distances and energies, per Cr, are from rougher runs with fewer k-points, on the structure relaxed from parallel spins. The list leaves out further states, from +20 up.", "The electrons with a U may settle in several states, and this is the lowest that a search found in this cell.", "The ground state's Fermi level lies about 0.4 eV above a gap of about 2.1 eV, with 1 electron between them for every 12 atoms. It is a half-metal, with its gap in the minority spin.", "The crystal comes out as a metal with its U, which suits insulators: a U favours moments, and an order of charges or orbitals that would open a gap can be missed."]}}